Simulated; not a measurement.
{"formula": "Gd3BiO3", "space_group": "C2/m", "property": "core-level shift in X-ray photoemission", "of": {"line": "O 1s", "reference": "IrO₂, in space group 136"}, "method": {"name": "r²SCAN without spin–orbit coupling, with a core electron taken out of one atom in a supercell of 56 atoms, and the valence electrons relaxed (ΔSCF). Our own script subtracts the reference crystal's result", "program": "VASP 6.6.1, with our DFT code and pydefect 0.10.1 for a charged supercell's images", "known_error": "Our only tests on magnets were ten lines of Fe, Co, Ni, NiO, Co₃Sn₂S₂, CuBi₂O₄ and VN (to which r²SCAN gives moments), of which divalent Cu's lay 1.5 eV below the measured one, and the others from 0.7 below to 0.4 above, while in ionic oxides without moments most lines were about 1 eV too high."}, "notes": ["The spins were started in the crystal's antiferromagnetic order. The reference, IrO₂, is calculated with no moments allowed, so any shift includes what the moments themselves do.", "The hole leaves the supercell charged. The screening part includes a correction of +0.13 eV for its periodic images, with the electrons' permittivity of 9.6 to 32.0 that our DFT code gives in PBEsol.", "Counted from the valence band's top, as the known error's measurements of such crystals are too, a shift tells as much of that top as of the atom's charge. Counted from the Fermi level, as most spectra are, the line would lie higher by up to that top's real distance from the conduction band. The top is r²SCAN's, whose error differs between kinds of state, so a small shift between two crystals with unlike tops may be the functional's.", "The f states of Gd are treated as ordinary bands, without spin–orbit coupling or a correction for their correlation. If they lie at the valence band's top, the energy, which is counted from there, is less sure than usual.", "If the valence band's top is mainly of the p states of Bi, spin–orbit coupling would raise it, and the shift with it, by tenths of an eV.", "The sites of O are numbered as the structure lists them, and a value without a site is the mean over its atoms.", "A positive shift is a higher binding energy than the reference's. The initial-state part is from the level's depth in the ground state, and the screening part is positive where the hole is screened less well than in the reference. Satellites, vibrations and surfaces are left out.", "The level's depth is from the crystal's own cell, and the screening part from two runs of the supercell with the same settings, with the hole and without. There the hole's atom is a species of its own, and the others may have softer PAW files.", "The reference was calculated at its measured structure.", "The remaining notes are on the crystal's structure and ground state.", "The ground state's band edges weren't searched for again with spin–orbit coupling, so its gap with that may be too wide. The ground state's two gaps alone don't show whether spin–orbit coupling has inverted the bands.", "r²SCAN can choose the wrong magnetic order, or give one to a crystal that really has none."], "structure": {"cell": {"a": 13.318, "b": 3.954, "c": 11.894, "beta": 118.65}, "sites": [["Gd", "4i", 0.1212, 0, 0.4404], ["Gd", "4i", 0.1292, 0, 0.9024], ["Gd", "4i", 0.3472, 0, 0.7953], ["Bi", "4i", 0.3797, 0, 0.3194], ["O", "4i", 0.0625, 0, 0.1957], ["O", "4i", 0.3105, 0, 0.5912], ["O", "4i", 0.3391, 0, 0.9874]], "relaxed_in": "r²SCAN", "starting_structure": "a calculated one from the Materials Project"}, "values": {"binding_energy_from_the_valence_band_top_eV": 530.81, "binding_energy_shift_eV": 0.81, "initial_state_part_eV": -0.06, "screening_part_eV": 0.87, "binding_energy_from_the_valence_band_top_by_site_eV": {"O1": 530.9, "O2": 530.66, "O3": 530.87}, "binding_energy_shift_by_site_eV": {"O1": 0.9, "O2": 0.66, "O3": 0.87}, "initial_state_part_by_site_eV": {"O1": 0.03, "O2": -0.28, "O3": 0.06}, "screening_part_by_site_eV": {"O1": 0.87, "O2": 0.94, "O3": 0.82}, "counted_from": "the valence band's top", "reference_counted_from": "the Fermi level"}, "ground_state": {"method": "r²SCAN", "program": "our DFT code", "energy_above_hull_meV_per_atom": 8, "magnetic_order": "antiferromagnetic"}, "notes_on_the_results": {"notes": ["The remaining notes are on the crystal's structure and ground state.", "At its size, the gap in r²SCAN is typically 20 to 40% too narrow, by our tests, and can be under half the real one."]}, "run_times": {"this_property": ["Our DFT code, PBEsol DFPT permittivity and Born charges with their ground state (28 atoms, 60 k-points, 360-point k-mesh for the field's response in a reduced basis, spin-polarised): 38 min on 32 vCPUs (Intel Xeon).", "pydefect, image-charge correction: 2 s on 4 vCPUs (AMD EPYC).", "Its runs, timed or not, include those on its reference."]}}